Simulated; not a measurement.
{"formula": "ZrMnP", "space_group": "Pnma", "property": "magnetic ground state among collinear orders", "method": {"name": "r²SCAN", "program": "dft", "known_error": "On metals of V to Ni other than oxides and halides in our tests, it told rightly whether a magnet has a net moment or is an antiferromagnet in 82 of 96, made strong magnets' net moments 14% too large on average, and gave moments to 13 of 22 that have no magnetic order."}, "notes": ["The moments are spins alone, and a site's is that within a sphere whose radius is about 0.4 of its atom's shortest bond.", "Moments that are too large can reverse the polarisation's sign, as they do in iron.", "In our tests r²SCAN made most magnetic metals' net moments too large, a few by over half. A weak moment can be several times too large, and even a large one may not be real."], "caution": "Some of these results are doubtful; see the notes after them.", "values": {"magnetic_order": "ferromagnetic", "kind_of_order_is_decided_in_this_method": false, "net_moment_μB_per_formula_unit": 2.1, "magnetisation_T": 0.55, "site_moments_μB": {"Zr": -0.22, "Mn": 2.49, "P": -0.03}, "spin_polarisation_at_fermi_level_percent": -29, "list_of_orders": [{"order": "parallel spins", "energy_meV_per_magnetic_atom": 0}, {"order": "spins opposed in none of the Mn–Mn pairs at 2.67 Å and all at 4.33 Å", "energy_meV_per_magnetic_atom": 12.3}, {"order": "spins opposed in none of the Mn–Mn pairs at 2.67 Å and half at 4.33 Å", "energy_meV_per_magnetic_atom": 44}, {"order": "spins opposed in all of the Mn–Mn pairs at 2.67 Å and half at 4.33 Å", "energy_meV_per_magnetic_atom": 108}]}, "measured": ["The measured magnetic order is ferromagnetic, down to 50 K, by magnetometry, on a single crystal (Lamichhane et al., arXiv:1612.03166, 2016).", "The measured net moment is 1.9 μB per formula unit, at 50 K, by magnetometry, on a single crystal (Lamichhane et al., arXiv:1612.03166, 2016).", "A real order can be non-collinear, or repeat over a longer distance than any of the few arrangements that are calculated.", "A measured moment includes the orbital part, which a calculation without spin–orbit coupling leaves out.", "Measured: net moment 0.633 μB/atom (at 50 K, by magnetometry, on a single crystal).", "Measured: saturation moment per atom 0.6 μB (orthorhombic TiNiSi-type, 2 K, magnetometry).", "Measured: saturation moment per atom 0.6333 μB (orthorhombic TiNiSi-type, single crystal, 50 K, magnetometry)."], "structure": {"cell": {"a": 6.451, "b": 3.631, "c": 7.586}, "sites": [["Zr", "4c", 0.033, 0.25, 0.1761], ["Mn", "4c", 0.1347, 0.25, 0.5598], ["P", "4c", 0.2652, 0.25, 0.8721]], "relaxed_in": "r²SCAN", "starting_structure": "a calculated one from the Materials Project"}, "ground_state": {"method": "r²SCAN", "program": "dft", "energy_above_hull_meV_per_atom": 0}, "notes_on_the_results": {"notes": ["By their coarse meshes of k-points, the list's energies can be several meV off.", "The polarisation is averaged over about 0.1 eV, and is negative since it favours the minority spin.", "Learned potentials relaxed some other structures of this formula and put them higher, and DFT didn't calculate them, so one may still be lower.", "The magnetic order is undecided, since the lowest states are too close to rank with confidence. One of them has opposed spins and no net moment, and the values are for another.", "This is the lowest state found from 17 collinear starts. The list's distances and energies, per Mn, are from rougher runs with fewer k-points, on the structure relaxed from parallel spins. With the two compared states relaxed and with the full k-points, the best other state lies 3.1 meV per Mn higher. The list leaves out further states, from +125 up."]}}